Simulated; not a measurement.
{"conductor": "IrAl (CsCl type)", "space_group": "Pm-3m (221)", "shape": "a free-standing (100) film with both faces ending in Al", "atoms_in_the_bare_cut's_repeat": "Al4Ir3", "nominal_thickness_nm_at_r²SCAN's_lattice": 1.05, "series": ["The (100) films of IrAl (CsCl type) with both faces ending in Al", "Conductors' bare films of about 1.15 nm in thickness"], "about": "The ballistic conductance counts the channels that are open along the current, with the atoms at rest. It's the most that this perfect periodic structure could pass, with ideal contacts, and isn't a resistivity: a real line conducts far less once it's longer than a mean free path, and roughness can scatter its surface's states most.", "method": "Plane-wave PAW DFT in VASP, in r²SCAN, PBEsol, RPBE and PBEsol+SOC, at 450 eV, with the datasets Al and Ir, about 15 Å of vacuum and no dipole correction. The structure is r²SCAN's, and in PBEsol and RPBE it's scaled evenly to that method's own bulk volume, without being relaxed again. PBEsol+SOC adds spin–orbit coupling to PBEsol's converged potential from a run with no spin, without further self-consistency. The self-consistent run, which gives the work function, has a Gaussian smearing of 0.06 eV, and k-points that span 60 Å or more. In its fixed potential we took the bands and their slopes at 1425 k-points in r²SCAN, on a mesh that is 4 times as fine near the Fermi level. Our own script then continued each level linearly across its cell of that mesh, found the chemical potential at 300 K, and averaged the number of open channels over the electrons' energies. The bulk's values are calculated likewise, along the same direction. The nominal thickness is that of a layer that holds the conductor's atoms at the bulk's mean volume for an atom. The excess energy is at 0 K, over as much of the bulk crystal as its atoms make, with the rest as Al metal. That is a lower bound, as the conductor may form a richer compound before it can stand beside that element. 1 fΩ m² is 10⁻¹⁵ Ω m², and one quantum is 77.5 µS.", "structure_found_by": "It's a flat cut through the crystal. It keeps r²SCAN's bulk lattice along its plane, in the shortest repeat. PBEsol relaxed all its atoms, both as cut and from a shaken start with no symmetry. The shaken one ended no lower, to within 4 meV, so r²SCAN then relaxed the other. Longer repeats and other packings weren't searched, so it needn't be the lowest form, and a real film might reconstruct or break up. r²SCAN's relaxation has 0.1 eV of smearing, and k-points that span 40 Å or more. With those it also tried a start with parallel moments and one with mixed signs. The cell is 0.105 eV lower with moments, so it was relaxed again with them, and the other methods start from those. Each method's final run also started from larger moments, whose state is taken, with no further relaxation, if it's over 3 meV lower. Another magnetic order may be lower still.", "tests": "Our sums gave free electrons' exact conductance within 1% in one, two and three dimensions, but they can miscount at a node or a small gap, usually upwards, unless the mesh there is very fine. Several metals' bulk conductances are within about 1% of those that a second code, our DFT code, gave by another method, and CoSi's and CuAl2's within 3%. A finer mesh moved most tested bulks' by at most about 1%. In seven films, of Cu, Ru, Mo, NiAl, MoP, CoSi and NbAs, a cutoff of 600 eV, 5 Å more vacuum, denser k-points or a finer mesh for the bands moved r²SCAN's conductance by at most 1.1%, its excess energy by 0.4% and its work function by 0.03 eV (0.7%). ", "lab_check": "The conductance hasn't been checked against measurements. The work functions missed our check, on 24 clean faces of ten elements, in films of 1.5 nm or more, against Derry, Kern and Worth's recommended values (as arXiv:1902.07811 quotes them). On average r²SCAN's were 0.28 eV (5.9%) off, PBEsol's 0.20 eV (4.2%) and RPBE's 0.41 eV (8.7%), mostly too low, where our mark was 5%. Their changes between faces were 38 to 43% off, against a mark of 35%, though about 89% had the right sign.", "doubts": ["Some of these results are doubtful; see the notes after them."], "results": {"r²SCAN": {"ballistic_conductance_along": {"[010]": {"in_quanta_of_2e2_over_h_per_nm_of_width": 5.97, "per_area_of_the_cross_section_per_fOhm_m2": 0.442, "the_bulk's_per_fOhm_m2": 0.322, "over_the_bulk's": 1.37, "quanta_with_the_chemical_potential_shifted_by_eV": {"-0.2": 5.91, "-0.1": 5.84, "+0.1": 6.81, "+0.2": 7.68}, "percent_in_the_up_spin": 74, "conductivity_over_the_bulk's_if_all_states_had_one_lifetime": 1.16}, "[011]": {"in_quanta_of_2e2_over_h_per_nm_of_width": 5.42, "per_area_of_the_cross_section_per_fOhm_m2": 0.401, "the_bulk's_per_fOhm_m2": 0.306, "over_the_bulk's": 1.31, "quanta_with_the_chemical_potential_shifted_by_eV": {"-0.2": 5.39, "-0.1": 5.31, "+0.1": 6.14, "+0.2": 6.96}, "percent_in_the_up_spin": 73, "conductivity_over_the_bulk's_if_all_states_had_one_lifetime": 1.16}}, "density_of_states_at_the_chemical_potential_per_eV_and_atom_of_the_conductor": 0.243, "the_bulk's_density_of_states": 0.181, "work_function_eV": 4.21, "excess_energy_eV_per_atom": 0.262, "excess_energy_per_nominal_surface_J_m2": 1.64, "moments_in_the_atoms'_spheres_muB": {"least": 0.0, "most": 0.19, "sum": 0.71}}, "PBEsol": {"lengths_scaled_by": 0.9989, "ballistic_conductance_along": {"[010]": {"in_quanta_of_2e2_over_h_per_nm_of_width": 8.35, "per_area_of_the_cross_section_per_fOhm_m2": 0.618, "the_bulk's_per_fOhm_m2": 0.343, "over_the_bulk's": 1.8, "quanta_with_the_chemical_potential_shifted_by_eV": {"-0.2": 6.7, "-0.1": 7.35, "+0.1": 8.75, "+0.2": 10.5}, "percent_in_the_up_spin": 59, "conductivity_over_the_bulk's_if_all_states_had_one_lifetime": 1.1}, "[011]": {"in_quanta_of_2e2_over_h_per_nm_of_width": 7.37, "per_area_of_the_cross_section_per_fOhm_m2": 0.546, "the_bulk's_per_fOhm_m2": 0.321, "over_the_bulk's": 1.7, "quanta_with_the_chemical_potential_shifted_by_eV": {"-0.2": 6.2, "-0.1": 6.62, "+0.1": 7.81, "+0.2": 9.35}, "percent_in_the_up_spin": 58, "conductivity_over_the_bulk's_if_all_states_had_one_lifetime": 1.1}}, "density_of_states_at_the_chemical_potential_per_eV_and_atom_of_the_conductor": 0.567, "the_bulk's_density_of_states": 0.194, "work_function_eV": 4.34, "excess_energy_eV_per_atom": 0.281, "excess_energy_per_nominal_surface_J_m2": 1.76, "moments_in_the_atoms'_spheres_muB": {"least": 0.0, "most": 0.08, "sum": 0.29}}, "RPBE": {"lengths_scaled_by": 1.0122, "ballistic_conductance_along": {"[010]": {"in_quanta_of_2e2_over_h_per_nm_of_width": 7.27, "per_area_of_the_cross_section_per_fOhm_m2": 0.531, "the_bulk's_per_fOhm_m2": 0.345, "over_the_bulk's": 1.54, "quanta_with_the_chemical_potential_shifted_by_eV": {"-0.2": 6.25, "-0.1": 6.71, "+0.1": 8.44, "+0.2": 9.69}, "percent_in_the_up_spin": 64, "conductivity_over_the_bulk's_if_all_states_had_one_lifetime": 1.06}, "[011]": {"in_quanta_of_2e2_over_h_per_nm_of_width": 6.49, "per_area_of_the_cross_section_per_fOhm_m2": 0.474, "the_bulk's_per_fOhm_m2": 0.321, "over_the_bulk's": 1.48, "quanta_with_the_chemical_potential_shifted_by_eV": {"-0.2": 5.64, "-0.1": 5.97, "+0.1": 7.49, "+0.2": 8.84}, "percent_in_the_up_spin": 64, "conductivity_over_the_bulk's_if_all_states_had_one_lifetime": 1.06}}, "density_of_states_at_the_chemical_potential_per_eV_and_atom_of_the_conductor": 0.462, "the_bulk's_density_of_states": 0.21, "work_function_eV": 4.12, "excess_energy_eV_per_atom": 0.243, "excess_energy_per_nominal_surface_J_m2": 1.49, "moments_in_the_atoms'_spheres_muB": {"least": 0.0, "most": 0.14, "sum": 0.51}}, "PBEsol+SOC": {"lengths_scaled_by": 0.9989, "ballistic_conductance_along": {"[010]": {"in_quanta_of_2e2_over_h_per_nm_of_width": 8.28, "per_area_of_the_cross_section_per_fOhm_m2": 0.613, "the_bulk's_per_fOhm_m2": 0.326, "over_the_bulk's": 1.88, "quanta_with_the_chemical_potential_shifted_by_eV": {"-0.2": 6.06, "-0.1": 7.35, "+0.1": 8.9, "+0.2": 8.85}, "conductivity_over_the_bulk's_if_all_states_had_one_lifetime": 1.12}, "[011]": {"in_quanta_of_2e2_over_h_per_nm_of_width": 7.87, "per_area_of_the_cross_section_per_fOhm_m2": 0.583, "the_bulk's_per_fOhm_m2": 0.307, "over_the_bulk's": 1.9, "quanta_with_the_chemical_potential_shifted_by_eV": {"-0.2": 5.39, "-0.1": 6.78, "+0.1": 8.26, "+0.2": 7.89}, "conductivity_over_the_bulk's_if_all_states_had_one_lifetime": 1.12}}, "density_of_states_at_the_chemical_potential_per_eV_and_atom_of_the_conductor": 0.647, "the_bulk's_density_of_states": 0.198}}, "agreement_on_the_conductance_per_area": {"[010]": {"range_across_methods_as_percent_of_their_mean": 32, "it_is": "above the bulk's in every method"}, "[011]": {"range_across_methods_as_percent_of_their_mean": 36, "it_is": "above the bulk's in every method"}}, "inside_the_film": {"about": "In r²SCAN. The shares of the conductance along [010] weigh each state by its projections on the atoms' spheres, which favour d orbitals.", "layers": 7, "spacings_of_the_top_layers_in_the_bulk_and_here_A": [[1.497, 1.474], [1.497, 1.555], [1.497, 1.514]], "percent_of_the_conductance_by_layer_from_the_top": [["Al", 9.9], ["Ir", 28.5], ["Al", 1.6], ["Ir", 20.1], ["Al", 1.6], ["Ir", 28.5], ["Al", 9.9]]}, "structure_in_r²SCAN": {"repeat_A": [[2.994, 0.0, 0.0], [0.0, 2.994, 0.0]], "currents'_directions": {"[010]": [1.0, 0.0, 0.0], "[011]": [0.707, 0.707, 0.0]}, "atoms_A": [["Al", 1.497, 1.497, 7.456], ["Ir", 2.994, 2.994, 8.931], ["Al", 1.497, 1.497, 10.486], ["Ir", 2.994, 2.994, 12.0], ["Al", 1.497, 1.497, 13.514], ["Ir", 2.994, 2.994, 15.069], ["Al", 1.497, 1.497, 16.544]], "their_moments_muB": [0.11, 0.19, 0.0, 0.11, 0.0, 0.19, 0.11]}, "notes_on_the_results": {"doubts": ["It has moments in r²SCAN, unlike the bulk in these runs. r²SCAN tends to overestimate a metal's moments, so they may be too large or spurious.", "PBEsol's state has some spin, which PBEsol+SOC leaves out, so their difference needn't have the size, or even the sign, of spin–orbit coupling's own effect."]}, "run_times": ["r²SCAN relaxation of a bulk crystal, in VASP, 4 runs (1 to 2 atoms): 12 to 30 s each on 16 vCPUs (AMD EPYC, Intel Xeon).", "r²SCAN bands of a bulk crystal, in VASP (2 atoms): 259 s on 16 vCPUs (AMD EPYC).", "PBEsol relaxation of a bulk crystal, in VASP, 4 runs (1 to 2 atoms): 6 to 9 s each on 16 vCPUs (AMD EPYC, Intel Xeon).", "PBEsol bands of a bulk crystal, in VASP (2 atoms): 107 s on 16 vCPUs (AMD EPYC).", "RPBE relaxation of a bulk crystal, in VASP, 4 runs (1 to 2 atoms): 5 to 11 s each on 16 vCPUs (AMD EPYC, Intel Xeon).", "RPBE bands of a bulk crystal, in VASP (2 atoms): 81 s on 16 vCPUs (AMD EPYC).", "PBEsol bands with spin–orbit coupling of a bulk crystal, in VASP (2 atoms): 202 s on 16 vCPUs (Intel Xeon).", "PBEsol relaxation of a film, in VASP, 2 runs (7 atoms): 69 to 269 s each on 16 vCPUs (AMD EPYC, Intel Xeon).", "r²SCAN relaxation of a film, in VASP, 2 runs (7 atoms): 119 to 559 s each on 16 vCPUs (AMD EPYC, Intel Xeon).", "r²SCAN single point of a film, in VASP, 3 runs (7 atoms): 142 to 1,652 s each on 16 vCPUs (AMD EPYC, Intel Xeon).", "r²SCAN bands of a film, in VASP (7 atoms): 3,734 s on 16 vCPUs (AMD EPYC).", "r²SCAN single point of a bulk crystal, in VASP, 2 runs (1 to 2 atoms): 20 to 90 s each on 16 vCPUs (AMD EPYC).", "PBEsol bands of a film, in VASP (7 atoms): 1,769 s on 16 vCPUs (Intel Xeon).", "PBEsol single point of a film, in VASP (7 atoms): 250 s on 16 vCPUs (AMD EPYC).", "PBEsol single point of a bulk crystal, in VASP, 2 runs (1 to 2 atoms): 5 to 29 s each on 16 vCPUs (AMD EPYC).", "RPBE bands of a film, in VASP (7 atoms): 2,066 s on 16 vCPUs (AMD EPYC).", "RPBE single point of a film, in VASP (7 atoms): 152 s on 16 vCPUs (Intel Xeon).", "RPBE single point of a bulk crystal, in VASP, 2 runs (1 to 2 atoms): 32 to 37 s each on 16 vCPUs (AMD EPYC).", "PBEsol bands with spin–orbit coupling of a film, in VASP (7 atoms): 4,177 s on 16 vCPUs (Intel Xeon)."]}